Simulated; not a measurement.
{"formula": "Cu3Mo2O9", "space_group": "Pnma", "property": "spontaneous polarisation and its reversal", "method": {"name": "the symmetry of the structure as r²SCAN relaxed it, within 0.03 Å", "program": "dft", "known_error": "A shallow polar well can be lost in this method, as that of SbSI, a real ferroelectric, was in our tests."}, "notes": ["The remaining notes are on the crystal's structure and ground state.", "A real form can lie above another if it is made at high pressure or temperature. DFT can also misrank two forms, as r²SCAN puts rutile above anatase, and hcp Co above bcc.", "r²SCAN can choose the wrong magnetic order, or give one to a crystal that really has none."], "caution": "The crystal's structure or ground state is in some doubt; see the notes after the results.", "values": {"spontaneous_polarisation_μC_per_cm2": 0}, "structure": {"cell": {"a": 7.776, "b": 6.836, "c": 14.595}, "sites": [["Cu", "4a", 0, 0, 0], ["Cu", "4c", 0.156, 0.25, 0.1344], ["Cu", "4c", 0.3022, 0.25, 0.9327], ["Mo", "4c", 0.1379, 0.25, 0.3813], ["Mo", "4c", 0.2493, 0.25, 0.6583], ["O", "4c", 0.0435, 0.25, 0.607], ["O", "4c", 0.0932, 0.25, 0.0066], ["O", "4c", 0.176, 0.25, 0.2625], ["O", "4c", 0.2232, 0.25, 0.7749], ["O", "4c", 0.4185, 0.25, 0.0975], ["O", "8d", 0.1279, 0.5373, 0.1231], ["O", "8d", 0.2313, 0.0358, 0.431]], "relaxed_in": "r²SCAN", "starting_structure": "a calculated one from the Materials Project"}, "ground_state": {"method": "r²SCAN", "program": "dft", "energy_above_hull_meV_per_atom": 10, "magnetic_order": "antiferromagnetic"}, "notes_on_the_results": {"notes": ["The polar starting structure relaxes into one that isn't polar, and so has nothing to reverse.", "The remaining notes are on the crystal's structure and ground state.", "The crystal's relaxation began in space group Pna2_1 with 56 atoms in the primitive cell, and ended within 0.03 Å of the higher symmetry of space group Pnma.", "Another structure of this formula, one from the Materials Project in space group P-1, lies 7 meV per atom below the crystal.", "In its magnetic order, a distortion shifts atoms by up to 0.01 Å, which is averaged out in the structure that is given.", "Without a U, the gap in r²SCAN of a compound with moments on an open d shell can be several times too narrow."]}}